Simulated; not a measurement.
{"formula": "NiPtGa", "space_group": "P6_3/mmc", "property": "optical response and colour of a metal", "method": {"name": "r²SCAN", "program": "dft", "known_error": "In our tests on 21 metals, its reflectance near 633 nm missed the measured one by 4 percentage points in the median, but by 19 to 28 in copper, TiN and AuAl₂, and in an earlier test by 38 in VN."}, "notes": ["The spectrum is that of independent particles, without local fields or spin–orbit coupling. The free electrons' damping isn't calculated, but taken as 0.1 eV. The transitions between bands are smeared by 0.1 eV, and their lifetimes, which would smooth peaks and dips, are left out.", "A reflectance is a flat surface's at normal incidence, and the colour is that of its mirror reflection in daylight. They and ε are means over polarisations. The film is free-standing and has that mean ε, and the sunlight is AM1.5G. The sphere is far smaller than the wavelength, and a value for a range is a mean over photon energy.", "The lowest plasmon is taken as the first energy at which ε₁ rises through zero with an ε₂ under 2, or under 5 if that zero is sharp. The strongest peak of energy loss can lie far higher. Over 8 eV ε₁ often grazes zero, so the plasmon can be many eV wide, and another zero could have counted. Its energy hasn't been tested against measurement."], "caution": "The crystal's structure or ground state is in some doubt; see the notes after the results.", "structure": {"cell": {"a": 4.1, "c": 5.418}, "sites": [["Ni", "2c", "1/3", "2/3", 0.25], ["Pt", "2a", 0, 0, 0], ["Ga", "2d", "1/3", "2/3", 0.75]], "relaxed_in": "r²SCAN", "starting_structure": "a calculated one from the Alexandria database"}, "values": {"unscreened_plasma_energy_of_free_electrons_eV": 4.84, "least_unscreened_plasma_energy_over_polarisations_eV": 3.19, "polarisation_of_plasmon_and_onset": "across c", "lowest_plasmon_eV": 14.16, "interband_onset_eV": null, "reflectance_percent": {"450 nm": 52, "550 nm": 58, "633 nm": 57, "650 nm": 57}, "permittivity_at_633_nm": {"ε1": -1.9, "ε2": 23}, "interband_ε2": {"0.5 eV": 40, "0.75 eV": 32, "1 eV": 33, "1.25 eV": 31, "1.5 eV": 24, "2 eV": 22, "3 eV": 9.0, "5 eV": 7.5}, "plasmonic_quality_−ε1/ε2_at_633_nm": 0.08, "colour_CIELAB": {"L*": 80, "a*": -2, "b*": 5, "C*": 5}, "sunlight_absorbed_by_an_opaque_piece_percent": 40, "daylight_through_a_10_nm_film_percent": 23, "width_of_hyperbolic_range_eV": 0.0, "absorption_of_a_small_sphere_in_water_um2_per_um3": {"400 to 700 nm": 19, "700 to 1350 nm": 4.6}, "mean_interband_ε2_from_800_to_2500_nm": 32}, "ground_state": {"method": "r²SCAN", "program": "dft", "energy_above_hull_meV_per_atom": 29, "magnetic_order": "none"}, "notes_on_the_results": {"notes": ["The free electrons' plasma energy is 4.84 eV (5.5 across c and 3.2 along c). The plasmon is given for light polarised across c, where the crystal conducts best. That polarisation's ε₁ first rises through zero at 3.70 eV, but with an ε₂ of 7.1 that is too damped to count as a plasmon. The lowest zero that is sharp, or has little loss, is the plasmon at 14.16 eV.", "Up to 8 eV, the mean ε₂ of the transitions between bands has local peaks of 41 at 0.6 eV and 10 at 6.4 eV. For light polarised across c, the ε₂ of the transitions between bands is already over 1 at 0.3 eV, the lowest energy that is looked at, so no onset is given. A clear window, in which it stays under 1 just above the plasmon, is looked for only where the plasmon lies under 5 eV.", "At 633 nm, depending on the polarisation, it reflects 54% across c and 62% along c, a contrast of 8 points.", "The absorption of a small sphere of it in water has no strong, clear peak between 0.5 and 5 eV, but rises to 40 μm² per μm³ by 5 eV. The sphere's plasmon needs ε₁ near −3.5 and a small ε₂.", "From 0.53 eV to 1.92 eV, ε₁ is negative for one polarisation and positive for another, and that is the widest of several such stretches. But to count as hyperbolic it has to be larger in size than ε₂ in both, and no such range is 0.05 eV wide. Within that stretch it comes nearest at 1.36 eV, where ε is −15 + 28i across c and 17 + 27i along c.", "The remaining notes are on the crystal's structure and ground state.", "Another structure of this formula, one from OQMD in space group C2/m, lies 17 meV per atom below the crystal."]}, "run_times": {"this_property": ["r²SCAN single point with independent-particle optics (6 atoms, 968 k-points, 97 bands, k·p interpolation between the k-points): 2.1 min on 4 vCPUs (Intel Xeon)."]}}